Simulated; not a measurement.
{"formula": "MoSeS", "space_group": "P-6m2", "property": "point defect", "of": {"defect": "S vacancy"}, "method": {"name": "HSE06 supercell at one k-point, with the atoms held where r²SCAN+rVV10 left them after a search in PBEsol, and corrected for its size", "program": "VASP 6.6.1, with our DFT code for the band gap and the permittivities, and pydefect 0.10.1 for the correction", "known_error": "Seven anion vacancies' levels were 0.5 eV from measured ones on average."}, "notes": ["Charges from +2 to −2 were calculated, in a supercell of 54 atoms whose images lie 9.7 Å apart. There, at one mean-value k-point, away from Γ, VASP relaxed ten defect structures with PBEsol, and then, with r²SCAN+rVV10, the best at each charge that the defect held. A relaxation stops, often at its first step in the second functional, once it is predicted to gain under 4 meV more in the first or 8 meV in the second, and that gain is counted. One that runs out of steps may have up to 50 meV left. The size correction (after Kumagai and Oba) uses a static permittivity of 6.4 to 15.8 by axis."], "caution": "The crystal's structure or ground state is in some doubt; see the notes after the results.", "structure": {"cell": {"a": 3.237, "c": 12.766}, "sites": [["Mo", "1a", 0, 0, 0], ["Mo", "1d", "1/3", "2/3", 0.5], ["Se", "2g", 0, 0, 0.3683], ["S", "2h", "1/3", "2/3", 0.1204]], "relaxed_in": "r²SCAN+rVV10", "starting_structure": "a calculated one from the Alexandria database"}, "values": {"host_band_gap_eV": 0.99, "stable_charges": [0, -1], "transition_levels": [{"charges": "0/-1", "above_valence_band_eV": 0.63, "below_conduction_band_eV": 0.36}]}, "ground_state": {"method": "r²SCAN+rVV10", "program": "our DFT code", "energy_above_hull_meV_per_atom": 13, "magnetic_order": "none"}, "notes_on_the_results": {"notes": ["VASP then ran HSE06 on three of the defect's structures and on the perfect cell, with the atoms held. Those are the states that were stable in r²SCAN or might become so, and the hybrid hasn't tested any other charge. The valence-band top is the perfect cell's highest level, moved by r²SCAN's step from its k-point to the true top, and the gap of 1.0 eV is HSE06's by our DFT code.", "As the Fermi level rises through the gap, the defect's charge goes from 0 to −1. (0/−1) lies 0.63 eV above the valence-band top and 0.36 eV below the conduction-band bottom. No positive state was found to be stable in the gap.", "Counting from the valence-band top, the study from r²SCAN+rVV10's energies, in the same gap, has (0/−1) at 0.77 eV.", "At a charge of 0, its 3 nearest Mo (at first 2.42 Å away) move by under 0.05 Å on average. At a charge of −1, with one unpaired electron and 84% of the atoms' spin on three Mo, its 3 nearest Mo (at first 2.42 Å away) move by under 0.05 Å on average.", "The remaining notes are on the crystal's structure and ground state.", "At its size, the gap in r²SCAN+rVV10 is typically 20 to 40% too narrow, by our tests, and can be under half the real one."]}, "run_times": {"this_property": ["Our DFT code, r²SCAN single point, 2 runs (6 atoms): 5 s (98 k-points) and 7 s (432 k-points) on 4 vCPUs (AMD EPYC).", "Our DFT code, r²SCAN single point with band energies, 3 runs (6 atoms): from 6 s (300 k-points, bands at 13 k-points) to 13 s (300 k-points, bands at 124 k-points) on 4 vCPUs (AMD EPYC), summing to 30 s.", "Our DFT code, HSE06 single point with band energies (6 atoms, 243 k-points, bands at 2 k-points): 40 s on 16 vCPUs (AMD EPYC).", "Our DFT code, HSE06 single point (6 atoms, 243 k-points): 28 s on 16 vCPUs (AMD EPYC).", "Our DFT code, r²SCAN DFPT Γ-point phonons, permittivity and Born charges with their ground state (6 atoms, 300 k-points, further k-points of its own for the field's response): 24 s on 16 vCPUs (AMD EPYC).", "pydefect, finite-size charge corrections, 12 runs: 2 to 3 s each on 4 vCPUs, summing to 29 s.", "Its runs, timed or not, include those on the perfect crystal, and the semilocal search for the defect's structures."]}}